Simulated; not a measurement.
{"formula": "TlMgSbTe3", "space_group": "P2_1/m", "property": "electric field gradients and quadrupole couplings", "method": {"name": "r²SCAN+rVV10", "program": "dft", "known_error": "In our tests on 74 crystals, 83 quadrupole couplings of various elements lay typically 10% from the measured ones, and within 25% four times in five, though small ones can be far off."}, "notes": ["The gradients are for atoms at rest. Vzz is the tensor's principal value of largest size. A coupling is the size of eQVzz/h, for the isotope's tabulated quadrupole moment Q (Stone, IAEA, INDC(NDS)-0833, 2021). A site's number counts its element's sites in the structure's order.", "Spin–orbit coupling is left out, which can move the gradients at and beside Tl, Sb and Te. In our tests it moved some heavy elements' by next to nothing, and Bi's in Bi₂Se₃ by over half.", "We haven't compared a gradient at Tl with measurement, so the known error doesn't cover it.", "The remaining notes are on the crystal's structure and ground state.", "Without spin–orbit coupling, a narrow gap in r²SCAN+rVV10 of a compound of Sb, Te, Hg or Tl can be too wide as well as too narrow.", "With spin–orbit coupling a gap in r²SCAN+rVV10 is usually too narrow, so it needn't be nearer the real one than the gap without."], "values": {"sites": {"Tl": {"Vzz_1e21_V_per_m2": 6.77, "asymmetry": 0.17}, "Mg": {"Vzz_1e21_V_per_m2": 0.31, "asymmetry": 0.03, "isotope": "25Mg", "quadrupole_coupling_size_MHz": 1.49, "highest_NQR_line_MHz": 0.447}, "Sb": {"Vzz_1e21_V_per_m2": -4.86, "asymmetry": 0.41, "Vzz_axis": "towards a neighbouring Te", "isotope": "121Sb", "quadrupole_coupling_size_MHz": 63.9, "highest_NQR_line_MHz": 18.6}, "Te1": {"Vzz_1e21_V_per_m2": -22.0, "asymmetry": 0.48}, "Te2": {"Vzz_1e21_V_per_m2": 17.5, "asymmetry": 0.01}, "Te3": {"Vzz_1e21_V_per_m2": 5.36, "asymmetry": 0.03}}}, "structure": {"cell": {"a": 9.123, "b": 4.488, "c": 10.201, "beta": 103.58}, "sites": [["Tl", "2e", 0.1971, 0.25, 0.2369], ["Mg", "2e", 0.0874, 0.25, 0.6086], ["Sb", "2e", 0.6704, 0.25, 0.1234], ["Te", "2e", 0.1049, 0.25, 0.8852], ["Te", "2e", 0.5566, 0.25, 0.836], ["Te", "2e", 0.7754, 0.25, 0.474]], "relaxed_in": "r²SCAN+rVV10", "starting_structure": "a calculated one from the Alexandria database"}, "ground_state": {"method": "r²SCAN+rVV10", "program": "dft", "energy_above_hull_meV_per_atom": 39, "magnetic_order": "none"}, "notes_on_the_results": {"notes": ["By Löwdin's projections, Sb's p orbital along the axis of Vzz holds 0.91 electrons, and the two across it 0.90 each on average. These counts move charge from anions to cations, so they compare only between sites with like neighbours, and to about 0.03 electron. In our tests an imbalance of under 0.2 electron followed the gradient poorly."]}, "run_times": {"this_property": ["r²SCAN+rVV10 single point with electric field gradients (12 atoms, 100 k-points): 24 s on 16 vCPUs (AMD EPYC).", "r²SCAN+rVV10 single point (12 atoms, 100 k-points): 24 s on 16 vCPUs (Intel Xeon).", "Together these used 13 vCPU-minutes."]}}